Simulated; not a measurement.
{"formula": "Zr2GaP", "space_group": "Cmcm", "property": "electric field gradients and quadrupole couplings", "method": {"name": "r²SCAN", "program": "dft", "known_error": "In our tests on 74 crystals, 83 quadrupole couplings of various elements lay typically 10% from the measured ones, and within 25% four times in five, though small ones can be far off."}, "notes": ["The gradients are for atoms at rest. Vzz is the tensor's principal value of largest size. A coupling is the size of eQVzz/h, for the isotope's tabulated quadrupole moment Q (Stone, IAEA, INDC(NDS)-0833, 2021). A site's number counts its element's sites in the structure's order."], "caution": "Some of these results are doubtful; see the notes after them.", "structure": {"cell": {"a": 3.856, "b": 20.653, "c": 3.808}, "sites": [["Zr", "4c", 0, 0.0673, 0.25], ["Zr", "4c", 0, 0.3131, 0.25], ["Ga", "4c", 0, 0.4569, 0.25], ["P", "4c", 0, 0.1892, 0.25]], "relaxed_in": "r²SCAN", "starting_structure": "a guess, made by putting other elements into another crystal's structure, and relaxing or resizing it with learned potentials"}, "values": {"sites": {"Zr1": {"Vzz_1e21_V_per_m2": -2.72, "asymmetry": 0.36, "isotope": "91Zr", "quadrupole_coupling_size_MHz": 11.6, "highest_NQR_line_MHz": 3.39}, "Zr2": {"Vzz_1e21_V_per_m2": -4.79, "asymmetry": 0.17, "isotope": "91Zr", "quadrupole_coupling_size_MHz": 20.4, "highest_NQR_line_MHz": 6.09}, "Ga": {"Vzz_1e21_V_per_m2": -4.79, "asymmetry": 0.59, "Vzz_axis": "along a", "isotope": "69Ga", "quadrupole_coupling_size_MHz": 19.8, "highest_NQR_line_MHz": 10.5}, "P": {"Vzz_1e21_V_per_m2": -3.57, "asymmetry": 0.05}}}, "ground_state": {"method": "r²SCAN", "program": "dft", "energy_above_hull_meV_per_atom": 0, "magnetic_order": "none"}, "notes_on_the_results": {"notes": ["By Löwdin's projections, Ga's p orbital along the axis of Vzz holds 0.92 electrons, and the two across it 0.82 each on average. These counts move charge from anions to cations, so they compare only between sites with like neighbours, and to about 0.03 electron. In our tests an imbalance of under 0.2 electron followed the gradient poorly.", "At Zr1, Zr2 and P, a coarser mesh of k-points may change the gradient by up to a quarter, or by 0.04 × 10²¹ V/m² where it is small."]}, "run_times": {"this_property": ["r²SCAN single point with electric field gradients, 2 runs (8 atoms): 12 s (1,248 k-points) and 13 s (2,700 k-points) on 16 vCPUs (AMD EPYC).", "r²SCAN single point (8 atoms, 640 k-points): 27 s on 4 vCPUs (AMD EPYC).", "Together these used 8.5 vCPU-minutes."]}}